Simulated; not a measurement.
{"formula": "SrRu2P2", "space_group": "I4/mmm", "property": "phonon-limited electrical resistivity", "method": {"name": "Harmonic phonons and their coupling to the electrons by linear response in r²SCAN, without spin–orbit coupling, and then the Boltzmann equation, whose result our own script scales to the converged plasma energy", "program": "dft", "known_error": "In our tests it gave 0.35 to 1.6 times the measured resistivities of 37 compounds, and typically 0.85 times."}, "notes": ["The mesh of phonons stands for a supercell 11 Å wide. The electrons' smearing of 0.4 eV, with which the phonons were calculated, can hide a weak charge-density wave. For the sums over the Fermi surface, the phonons and their coupling were interpolated onto a much denser mesh.", "The resistivity that is given without an axis is the inverse of the conductivity's mean over directions, the mean free path is a mean too, and the plasma energy a root mean square.", "In our tests on 20 superconductors, λ in r²SCAN was typically 1.5 times the value inferred from experiment."], "caution": "Some of these results are doubtful; see the notes after them.", "values": {"resistivity_300K_microohm_cm": 23, "resistivity_by_axis_300K_microohm_cm": {"a": 22, "c": 25}, "resistivity_rise_300K_percent_per_K": 0.38, "resistivity_77K_microohm_cm": 3.5, "resistivity_of_8nm_wire_along_best_of_three_axes_300K_microohm_cm": 43, "current_weighted_mean_free_path_300K_nm": 9.3, "drude_lifetime_300K_fs": 15, "electronic_thermal_conductivity_by_wiedemann_franz_300K_W_per_m_K": 32, "plasma_energy_eV": 3.8, "plasma_energy_by_axis_eV": {"a": 4.0, "c": 3.4}, "root_mean_square_fermi_speed_1e6_m_per_s": 0.57, "states_of_both_spins_at_fermi_level_per_eV_per_atom": 0.31, "electron_phonon_coupling_lambda": 0.29, "transport_electron_phonon_coupling": 0.32, "phonon_energy_below_which_half_of_the_transport_coupling_lies_meV": 14, "phonon_energy_below_which_half_of_the_resistivity_at_77K_lies_meV": 12}, "structure": {"cell": {"a": 4.032, "c": 11.32}, "sites": [["Sr", "2a", 0, 0, 0], ["Ru", "4d", 0, 0.5, 0.25], ["P", "4e", 0, 0, 0.3497]], "relaxed_in": "r²SCAN", "starting_structure": "a calculated one from the Materials Project"}, "ground_state": {"method": "r²SCAN", "program": "dft", "energy_above_hull_meV_per_atom": 0, "magnetic_order": "none"}, "notes_on_the_results": {"notes": ["In μΩ cm, the resistivity is 1207 times the transport coupling, λ_tr, over the square of the plasma energy in eV, times 0.93 for how fully 300 K excites the phonons, and times 0.94 for the rest: the current favours the states that scatter least, and the bands change within kT of the Fermi level. The rise with temperature and the value at 77 K are by Ziman's formula, which at 77 K lay 10 to 80% above the full Boltzmann equation in our tests.", "The wire is a square one along a, the best of three directions at right angles, whose walls scatter every electron diffusely. Wires in other directions may differ: in our two tests on cubic metals, they gave up to 7% more in NiAl, and about twice as much in ReO₃.", "The mean free path isn't scaled to the converged plasma energy, and its convergence with the mesh for the Fermi surface wasn't checked. With an eighth of the points on the mesh for the Fermi surface, the resistivity comes out 1% lower, and the wire's differs by 2%. The full mesh's density of states is within 3% of the converged one. The phonons' own mesh wasn't refined. At q = (0.5, 0, 0.5) in the reciprocal axes of the cell that is given, where a distortion would double the primitive cell, the phonons are merely interpolated, so an instability there could be missed."]}, "run_times": {"this_property": ["r²SCAN single point, 2 runs (5 atoms): 5 s (100 k-points) and 7 s (864 k-points) on 4 vCPUs (AMD EPYC).", "r²SCAN relaxation (5 atoms, 400 k-points, 5 steps): 8 s on 4 vCPUs (AMD EPYC).", "r²SCAN DFPT electron–phonon coupling with its ground state, Boltzmann resistivity and Eliashberg equations (5 atoms, 432 k-points, 16-point q-mesh, 8,192-point fine k- and q-mesh): 32 min on 16 vCPUs (AMD EPYC).", "Together these used 8.5 vCPU-hours."]}}